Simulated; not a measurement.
{"formula": "ZnGeN2", "space_group": "P2_1/c", "property": "infrared spectrum", "method": {"name": "r²SCAN, from the harmonic vibrations at Γ and the Born charges", "program": "dft", "known_error": "In our tests of r²SCAN on 200 measured infrared and Raman lines of 41 crystals, half of the frequencies were within 1.6% and nine in ten within 7%, soft ones worst, but no intensity was compared with a measurement."}, "notes": ["By symmetry, the optical modes are 12Ag + 12Bg, seen in Raman spectra alone; and 11Au + 10Bu, seen in infrared spectra alone.", "Only a few kinds of bond are examined in naming a mode's motion, so it may also stretch others.", "The lines are at their harmonic, transverse frequencies. Stability away from Γ wasn't calculated. Intensities are areas, averaged over directions and for a mole of the formula as it's written. A relative one has the largest as 100, and is null where symmetry forbids the line. Brackets give the direction of the field that is absorbed. Only the main shares of the kinetic energy are given.", "The remaining notes are on the crystal's structure and ground state.", "The gap in r²SCAN is typically 20 to 30% too narrow, by our tests."], "values": {"infrared_active_lines": 21, "strongest_line_cm-1": 571, "its_intensity_km_per_mol": 738, "total_intensity_km_per_mol": 3224, "highest_polar_longitudinal_frequency_cm-1": 817, "lines": [{"frequency_cm-1": 101, "symmetry": "Ag", "relative_intensity": null, "raman_active": true, "kinetic_energy": "Zn 66%, Ge 24%"}, {"frequency_cm-1": 116, "symmetry": "Bg", "relative_intensity": null, "raman_active": true, "kinetic_energy": "Zn 78%, Ge 16%"}, {"frequency_cm-1": 125, "symmetry": "Bu (⊥ b)", "relative_intensity": 0, "raman_active": false, "kinetic_energy": "Zn 65%, Ge 26%"}, {"frequency_cm-1": 138, "symmetry": "Ag", "relative_intensity": null, "raman_active": true, "kinetic_energy": "Zn 82%"}, {"frequency_cm-1": 151, "symmetry": "Au (∥ b)", "relative_intensity": 1, "raman_active": false, "kinetic_energy": "Zn 93%"}, {"frequency_cm-1": 163, "symmetry": "Ag", "relative_intensity": null, "raman_active": true, "kinetic_energy": "Ge 62%, Zn 28%"}, {"frequency_cm-1": 167, "symmetry": "Au (∥ b)", "relative_intensity": 0, "raman_active": false, "kinetic_energy": "Zn 76%, Ge 19%"}, {"frequency_cm-1": 177, "symmetry": "Bg", "relative_intensity": null, "raman_active": true, "kinetic_energy": "Zn 60%, Ge 33%"}, {"frequency_cm-1": 183, "symmetry": "Au (∥ b)", "relative_intensity": 0, "raman_active": false, "kinetic_energy": "Ge 75%"}, {"frequency_cm-1": 195, "symmetry": "Bu (⊥ b)", "relative_intensity": 2, "raman_active": false, "kinetic_energy": "Zn 56%, Ge 38%"}, {"frequency_cm-1": 198, "symmetry": "Ag", "relative_intensity": null, "raman_active": true, "kinetic_energy": "Zn 50%, Ge 42%"}, {"frequency_cm-1": 209, "symmetry": "Bg", "relative_intensity": null, "raman_active": true, "kinetic_energy": "Zn 90%"}, {"frequency_cm-1": 222, "symmetry": "Ag", "relative_intensity": null, "raman_active": true, "kinetic_energy": "Ge 48%, Zn 47%"}, {"frequency_cm-1": 223, "symmetry": "Bg", "relative_intensity": null, "raman_active": true, "kinetic_energy": "Zn 49%, Ge 47%"}, {"frequency_cm-1": 233, "symmetry": "Bu (⊥ b)", "relative_intensity": 7, "raman_active": false, "kinetic_energy": "Zn 48%, Ge 41%"}, {"frequency_cm-1": 260, "symmetry": "Au (∥ b)", "relative_intensity": 4, "raman_active": false, "kinetic_energy": "Zn 56%, Ge 41%"}, {"frequency_cm-1": 269, "symmetry": "Bu (⊥ b)", "relative_intensity": 3, "raman_active": false, "kinetic_energy": "Ge 54%, Zn 41%"}, {"frequency_cm-1": 291, "symmetry": "Bg", "relative_intensity": null, "raman_active": true, "kinetic_energy": "Ge 80%"}, {"frequency_cm-1": 322, "symmetry": "Au (∥ b)", "relative_intensity": 0, "raman_active": false, "kinetic_energy": "Ge 77%"}, {"frequency_cm-1": 351, "symmetry": "Bg", "relative_intensity": null, "raman_active": true, "kinetic_energy": "Ge 82%"}, {"frequency_cm-1": 354, "symmetry": "Ag", "relative_intensity": null, "raman_active": true, "kinetic_energy": "Ge 71%"}, {"frequency_cm-1": 398, "symmetry": "Ag", "relative_intensity": null, "raman_active": true, "kinetic_energy": "N 80%, Ge 18%"}, {"frequency_cm-1": 415, "symmetry": "Bg", "relative_intensity": null, "raman_active": true, "kinetic_energy": "N 85%"}, {"frequency_cm-1": 425, "symmetry": "Bu (⊥ b)", "relative_intensity": 30, "raman_active": false, "kinetic_energy": "N 91%"}, {"frequency_cm-1": 432, "symmetry": "Au (∥ b)", "relative_intensity": 17, "raman_active": false, "kinetic_energy": "N 92%"}, {"frequency_cm-1": 499, "symmetry": "Ag", "relative_intensity": null, "raman_active": true, "kinetic_energy": "N 90%"}, {"frequency_cm-1": 542, "symmetry": "Bu (⊥ b)", "relative_intensity": 60, "raman_active": false, "kinetic_energy": "N 89%"}, {"frequency_cm-1": 554, "symmetry": "Bg", "relative_intensity": null, "raman_active": true, "kinetic_energy": "N 94%"}, {"frequency_cm-1": 566, "symmetry": "Au (∥ b)", "relative_intensity": 68, "raman_active": false, "kinetic_energy": "N 85%", "motion": "stretches Ge–N"}, {"frequency_cm-1": 571, "symmetry": "Bu (⊥ b)", "relative_intensity": 100, "raman_active": false, "kinetic_energy": "N 78%, Ge 22%", "motion": "stretches Ge–N"}, {"frequency_cm-1": 580, "symmetry": "Bg", "relative_intensity": null, "raman_active": true, "kinetic_energy": "N 94%", "motion": "stretches Ge–N"}, {"frequency_cm-1": 589, "symmetry": "Ag", "relative_intensity": null, "raman_active": true, "kinetic_energy": "N 95%", "motion": "stretches Ge–N"}, {"frequency_cm-1": 594, "symmetry": "Au (∥ b)", "relative_intensity": 1, "raman_active": false, "kinetic_energy": "N 92%"}, {"frequency_cm-1": 631, "symmetry": "Bu (⊥ b)", "relative_intensity": 13, "raman_active": false, "kinetic_energy": "N 97%", "motion": "stretches Ge–N"}, {"frequency_cm-1": 633, "symmetry": "Au (∥ b)", "relative_intensity": 19, "raman_active": false, "kinetic_energy": "N 94%", "motion": "stretches Ge–N"}, {"frequency_cm-1": 658, "symmetry": "Ag", "relative_intensity": null, "raman_active": true, "kinetic_energy": "N 93%", "motion": "stretches Ge–N"}, {"frequency_cm-1": 668, "symmetry": "Au (∥ b)", "relative_intensity": 33, "raman_active": false, "kinetic_energy": "N 89%", "motion": "stretches Ge–N"}, {"frequency_cm-1": 682, "symmetry": "Bg", "relative_intensity": null, "raman_active": true, "kinetic_energy": "N 92%", "motion": "stretches Ge–N"}, {"frequency_cm-1": 700, "symmetry": "Bu (⊥ b)", "relative_intensity": 17, "raman_active": false, "kinetic_energy": "N 90%", "motion": "stretches Ge–N"}, {"frequency_cm-1": 711, "symmetry": "Ag", "relative_intensity": null, "raman_active": true, "kinetic_energy": "N 89%", "motion": "stretches Ge–N"}, {"frequency_cm-1": 733, "symmetry": "Bu (⊥ b)", "relative_intensity": 56, "raman_active": false, "kinetic_energy": "N 91%", "motion": "stretches Ge–N"}, {"frequency_cm-1": 765, "symmetry": "Au (∥ b)", "relative_intensity": 4, "raman_active": false, "kinetic_energy": "N 98%", "motion": "stretches Ge–N"}, {"frequency_cm-1": 772, "symmetry": "Bg", "relative_intensity": null, "raman_active": true, "kinetic_energy": "N 94%", "motion": "stretches Ge–N"}, {"frequency_cm-1": 785, "symmetry": "Ag", "relative_intensity": null, "raman_active": true, "kinetic_energy": "N 98%", "motion": "stretches Ge–N"}, {"frequency_cm-1": 787, "symmetry": "Bg", "relative_intensity": null, "raman_active": true, "kinetic_energy": "N 98%", "motion": "stretches Ge–N"}]}, "structure": {"cell": {"a": 5.477, "b": 6.381, "c": 5.47, "beta": 91.22}, "sites": [["Zn", "4e", 0.1751, 0.1325, 0.4063], ["Ge", "4e", 0.3327, 0.6373, 0.4156], ["N", "4e", 0.2038, 0.6468, 0.101], ["N", "4e", 0.3206, 0.1218, 0.0766]], "relaxed_in": "r²SCAN", "starting_structure": "a calculated one from the Alexandria database"}, "ground_state": {"method": "r²SCAN", "program": "dft", "energy_above_hull_meV_per_atom": 81, "magnetic_order": "none"}, "notes_on_the_results": {"notes": ["The Born charges, as means over directions and each element's atoms, are 2.06 for Zn, 2.94 for Ge and −2.50 for N. A line's dipole needn't follow from the mean Born charges, since their principal values run from 2.12 to 3.51 for Ge and from −3.05 to −1.95 for N.", "The remaining notes are on the crystal's structure and ground state.", "The crystal lies 81 meV per atom above another structure of this formula, a measured one (COD 1528213) in space group Pna2_1."]}, "run_times": {"this_property": ["r²SCAN DFPT Γ-point phonons, permittivity and Born charges with their ground state (16 atoms, 90 k-points, further k-points of its own for the field's response): 99 s on 16 vCPUs (Intel Xeon)."]}}